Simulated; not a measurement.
{"material": "amorphous Pr₁O₁.₂₉N₀.₁₄ on 4H-SiC", "family": "amorphous insulators on GaN and silicon carbide", "design": {"channel": "4H-SiC", "host": "Pr", "guest": null, "share": 0.2, "nitrogen": 0.1}, "what": "one periodic stack of partly crystallised Pr₁O₁.₂₉N₀.₁₄ and 4H-SiC(0001), with two interfaces", "formula": "Pr36C120H24N6O57Si120", "method": "Quenched from the melt with the learned potential PET-MAD, and partly relaxed in r²SCAN (our DFT code) with the channel's inner planes held. The barriers use this stack's line-up, HSE06 edges for the channel, and dielectric-dependent PBE0 edges for the vibrating glass. The channel is two mirrored halves, whose backs are capped with hydrogen and face each other across a gap.", "check_against_measurements": {"summary": "Barriers for holes were compared with 18 photoemission values from three groups, mostly of simple oxides on GaN. A change of insulator within one group's values was 0.63 eV off, against 1.03 eV for predicting no change, but among the metal oxides alone it was hardly better than predicting no change. Barriers for electrons failed the same check (1.6 eV off, no better than no change), and oxynitrides, the interface's own dipole and the other properties are unchecked.", "properties": {"barrier for holes": {"bar": "missed, with an error in a change of 0.63 eV, where 0.5 was allowed and predicting no change gives 1.03", "least_change_taken_as_resolved": "0.65 eV"}}, "failed": {"barrier for electrons": "an error in a change of 1.63 eV, against a bar of 0.50 and 1.60 for predicting no change"}}, "known_limit": "Against 12 measured cases on GaN and SiC, ten of this method's conduction edges were within about 0.8 eV, as often high as low. MgO's was about 3 eV too low, and that of an oxide of Al and Ti 1.5 eV too high. So a change in the barrier for electrons between insulators was no better than predicting none. Where our DFT code holds a lanthanide's 4f shell in the core, it uses pslibrary's PAW files with an added f projector. That projector was set by agreement with VASP, so a repeat in VASP isn't wholly independent.", "caveats": ["The learned potential treated Pr as La. DFT has Pr with its 4f shell in the core, so the edges leave out any 4f levels.", "By our own rule, a cell is partly crystallised if its cations' strongest Bragg peak is over half a perfect crystal's. Glassy ones have 0.15 to 0.4 of it, and some lie between.", "The hybrid's gaps of these glasses can miss those of real films by about 2 eV either way. Silica's is 9.9 eV against a measured 8.9 (Afanas'ev and Stesmans, 2000), and MgO's barriers on GaN are 2.3 eV for holes and 0.1 for electrons, against a measured 1.2 and 2.8 (Supardan and colleagues, 2019)."], "quench_ps": 13.8, "partly_crystallised": true, "strongest_bragg_peak_of_the_cations": 0.623, "barriers_ev": {"electrons": -0.398, "holes": 0.922}, "r2scan_gap_at_one_k_point_ev": 1.713, "largest_force_left_ev_angstrom": 0.245, "structure_from_learned_potential": {"lattice_angstrom": [[9.228, 5.328, 0.0], [-9.228, 5.328, 0.0], [0.0, 0.0, 47.117]], "sites_fractional": [["Si", 0.9978, 0.5055, 0.5842], ["Si", 0.1655, 0.8537, 0.5792], ["Si", 0.021, 0.9993, 0.579], ["Si", 0.1718, 0.3324, 0.582], ["Si", 0.3317, 0.6683, 0.5838], ["Si", 0.31, 0.1424, 0.5782], ["Si", 0.4979, 0.4993, 0.5828], ["Si", 0.6686, 0.8347, 0.5838], ["Si", 0.4937, 0.0003, 0.5828], ["Si", 0.6628, 0.3268, 0.5856], ["Si", 0.8331, 0.6683, 0.5811], ["Si", 0.8417, 0.1688, 0.5842], ["C", 0.1657, 0.6749, 0.571], ["C", 0.3362, 0.9983, 0.5644], ["C", 0.1656, 0.1713, 0.5648], ["C", 0.3335, 0.5027, 0.569], ["C", 0.5008, 0.8341, 0.5701], ["C", 0.4906, 0.3236, 0.5713], ["C", 0.6646, 0.666, 0.5691], ["C", 0.8421, 0.0001, 0.5711], ["C", 0.67, 0.1647, 0.5703], ["C", 0.8282, 0.497, 0.5697], ["C", 0.9936, 0.8269, 0.5649], ["C", 0.0042, 0.3386, 0.5703], ["Si", 0.1665, 0.6685, 0.5292], ["Si", 0.3343, 0.9996, 0.5262], ["Si", 0.1664, 0.1679, 0.5263], ["Si", 0.3335, 0.5009, 0.5287], ["Si", 0.5001, 0.8333, 0.5292], ["Si", 0.4983, 0.3312, 0.5292], ["Si", 0.6659, 0.6667, 0.5287], ["Si", 0.8348, 1.0, 0.5291], ["Si", 0.6676, 0.1667, 0.5295], ["Si", 0.8322, 0.4988, 0.5291], ["Si", 0.9986, 0.8318, 0.5264], ["Si", 0.0003, 0.3344, 0.5292], ["C", 0.1667, 0.5, 0.5149], ["C", 0.3333, 0.8333, 0.5149], ["C", 0.1667, 1.0, 0.5149], ["C", 0.3333, 0.3333, 0.5149], ["C", 0.5, 0.6667, 0.5149], ["C", 0.5, 0.1667, 0.5149], ["C", 0.6667, 0.5, 0.5149], ["C", 0.8333, 0.8333, 0.5149], ["C", 0.6667, 1.0, 0.5149], ["C", 0.8333, 0.3333, 0.5149], ["C", 0.0, 0.6667, 0.5149], ["C", 0.0, 0.1667, 0.5149], ["Si", 0.1667, 0.5, 0.4747], ["Si", 0.3333, 0.8333, 0.4747], ["Si", 0.1667, 1.0, 0.4747], ["Si", 0.3333, 0.3333, 0.4747], ["Si", 0.5, 0.6667, 0.4747], ["Si", 0.5, 0.1667, 0.4747], ["Si", 0.6667, 0.5, 0.4747], ["Si", 0.8333, 0.8333, 0.4747], ["Si", 0.6667, 1.0, 0.4747], ["Si", 0.8333, 0.3333, 0.4747], ["Si", 0.0, 0.6667, 0.4747], ["Si", 0.0, 0.1667, 0.4747], ["C", 0.1667, 0.6667, 0.4614], ["C", 0.3333, 0.0, 0.4614], ["C", 0.1667, 0.1667, 0.4614], ["C", 0.3333, 0.5, 0.4614], ["C", 0.5, 0.8333, 0.4614], ["C", 0.5, 0.3333, 0.4614], ["C", 0.6667, 0.6667, 0.4614], ["C", 0.8333, 0.0, 0.4614], ["C", 0.6667, 0.1667, 0.4614], ["C", 0.8333, 0.5, 0.4614], ["C", 0.0, 0.8333, 0.4614], ["C", 0.0, 0.3333, 0.4614], ["Si", 0.1667, 0.6667, 0.4213], ["Si", 0.3333, 0.0, 0.4213], ["Si", 0.1667, 0.1667, 0.4213], ["Si", 0.3333, 0.5, 0.4213], ["Si", 0.5, 0.8333, 0.4213], ["Si", 0.5, 0.3333, 0.4213], ["Si", 0.6667, 0.6667, 0.4213], ["Si", 0.8333, 0.0, 0.4213], ["Si", 0.6667, 0.1667, 0.4213], ["Si", 0.8333, 0.5, 0.4213], ["Si", 0.0, 0.8333, 0.4213], ["Si", 0.0, 0.3333, 0.4213], ["C", 1.0, 0.5, 0.4081], ["C", 0.1667, 0.8333, 0.4081], ["C", 0.0, 0.0, 0.4081], ["C", 0.1667, 0.3333, 0.4081], ["C", 0.3333, 0.6667, 0.4081], ["C", 0.3333, 0.1667, 0.4081], ["C", 0.5, 0.5, 0.4081], ["C", 0.6667, 0.8333, 0.4081], ["C", 0.5, 1.0, 0.4081], ["C", 0.6667, 0.3333, 0.4081], ["C", 0.8333, 0.6667, 0.4081], ["C", 0.8333, 0.1667, 0.4081], ["Si", 1.0, 0.5, 0.3679], ["Si", 0.1667, 0.8333, 0.3679], ["Si", 0.0, 0.0, 0.3679], ["Si", 0.1667, 0.3333, 0.3679], ["Si", 0.3333, 0.6667, 0.3679], ["Si", 0.3333, 0.1667, 0.3679], ["Si", 0.5, 0.5, 0.3679], ["Si", 0.6667, 0.8333, 0.3679], ["Si", 0.5, 1.0, 0.3679], ["Si", 0.6667, 0.3333, 0.3679], ["Si", 0.8333, 0.6667, 0.3679], ["Si", 0.8333, 0.1667, 0.3679], ["C", 0.1667, 0.6667, 0.3545], ["C", 0.3333, 0.0, 0.3545], ["C", 0.1667, 0.1667, 0.3545], ["C", 0.3333, 0.5, 0.3545], ["C", 0.5, 0.8333, 0.3545], ["C", 0.5, 0.3333, 0.3545], ["C", 0.6667, 0.6667, 0.3545], ["C", 0.8333, 0.0, 0.3545], ["C", 0.6667, 0.1667, 0.3545], ["C", 0.8333, 0.5, 0.3545], ["C", 0.0, 0.8333, 0.3545], ["C", 0.0, 0.3333, 0.3545], ["H", 0.1667, 0.6667, 0.3318], ["H", 0.3333, 0.0, 0.3318], ["H", 0.1667, 0.1667, 0.3318], ["H", 0.3333, 0.5, 0.3318], ["H", 0.5, 0.8333, 0.3318], ["H", 0.5, 0.3333, 0.3318], ["H", 0.6667, 0.6667, 0.3318], ["H", 0.8333, 0.0, 0.3318], ["H", 0.6667, 0.1667, 0.3318], ["H", 0.8333, 0.5, 0.3318], ["H", 0.0, 0.8333, 0.3318], ["H", 0.0, 0.3333, 0.3318], ["Si", 0.999, 0.5064, 0.0002], ["Si", 0.1697, 0.8317, 0.9993], ["Si", 0.0058, 0.0029, 1.0], ["Si", 0.1683, 0.3323, 0.9991], ["Si", 0.3288, 0.6632, 0.9992], ["Si", 0.3341, 0.1664, 0.9987], ["Si", 0.497, 0.5002, 0.9994], ["Si", 0.6742, 0.8365, 0.9964], ["Si", 0.5014, 0.9976, 0.997], ["Si", 0.6634, 0.3388, 0.9975], ["Si", 0.8362, 0.6693, 0.0116], ["Si", 0.8352, 0.173, 0.9983], ["C", 0.1667, 0.6674, 0.0139], ["C", 0.3359, 1.0, 0.0121], ["C", 0.1694, 0.1679, 0.0134], ["C", 0.3326, 0.4996, 0.0132], ["C", 0.5023, 0.8317, 0.0112], ["C", 0.498, 0.3346, 0.0128], ["C", 0.6667, 0.6676, 0.0131], ["C", 0.8367, 0.0042, 0.0119], ["C", 0.6659, 0.1692, 0.0113], ["C", 0.8313, 0.499, 0.0146], ["C", 0.0047, 0.8365, 0.0141], ["C", 0.002, 0.3376, 0.0122], ["Si", 0.1674, 0.6669, 0.0535], ["Si", 0.3347, 0.0001, 0.0526], ["Si", 0.1674, 0.1675, 0.0533], ["Si", 0.3328, 0.4994, 0.0532], ["Si", 0.5007, 0.8337, 0.0522], ["Si", 0.4991, 0.3329, 0.0529], ["Si", 0.6651, 0.6669, 0.0541], ["Si", 0.8335, 0.0013, 0.0525], ["Si", 0.6658, 0.1666, 0.0522], ["Si", 0.8326, 0.4981, 0.0547], ["Si", 0.0021, 0.835, 0.0546], ["Si", 0.0006, 0.3339, 0.0528], ["C", 0.1667, 0.5, 0.0667], ["C", 0.3333, 0.8333, 0.0667], ["C", 0.1667, 1.0, 0.0667], ["C", 0.3333, 0.3333, 0.0667], ["C", 0.5, 0.6667, 0.0667], ["C", 0.5, 0.1667, 0.0667], ["C", 0.6667, 0.5, 0.0667], ["C", 0.8333, 0.8333, 0.0667], ["C", 0.6667, 1.0, 0.0667], ["C", 0.8333, 0.3333, 0.0667], ["C", 0.0, 0.6667, 0.0667], ["C", 0.0, 0.1667, 0.0667], ["Si", 0.1667, 0.5, 0.1069], ["Si", 0.3333, 0.8333, 0.1069], ["Si", 0.1667, 1.0, 0.1069], ["Si", 0.3333, 0.3333, 0.1069], ["Si", 0.5, 0.6667, 0.1069], ["Si", 0.5, 0.1667, 0.1069], ["Si", 0.6667, 0.5, 0.1069], ["Si", 0.8333, 0.8333, 0.1069], ["Si", 0.6667, 1.0, 0.1069], ["Si", 0.8333, 0.3333, 0.1069], ["Si", 0.0, 0.6667, 0.1069], ["Si", 0.0, 0.1667, 0.1069], ["C", 0.1667, 0.6667, 0.1203], ["C", 0.3333, 0.0, 0.1203], ["C", 0.1667, 0.1667, 0.1203], ["C", 0.3333, 0.5, 0.1203], ["C", 0.5, 0.8333, 0.1203], ["C", 0.5, 0.3333, 0.1203], ["C", 0.6667, 0.6667, 0.1203], ["C", 0.8333, 0.0, 0.1203], ["C", 0.6667, 0.1667, 0.1203], ["C", 0.8333, 0.5, 0.1203], ["C", 0.0, 0.8333, 0.1203], ["C", 0.0, 0.3333, 0.1203], ["Si", 0.1667, 0.6667, 0.1603], ["Si", 0.3333, 0.0, 0.1603], ["Si", 0.1667, 0.1667, 0.1603], ["Si", 0.3333, 0.5, 0.1603], ["Si", 0.5, 0.8333, 0.1603], ["Si", 0.5, 0.3333, 0.1603], ["Si", 0.6667, 0.6667, 0.1603], ["Si", 0.8333, 0.0, 0.1603], ["Si", 0.6667, 0.1667, 0.1603], ["Si", 0.8333, 0.5, 0.1603], ["Si", 0.0, 0.8333, 0.1603], ["Si", 0.0, 0.3333, 0.1603], ["C", 1.0, 0.5, 0.1736], ["C", 0.1667, 0.8333, 0.1736], ["C", 0.0, 0.0, 0.1736], ["C", 0.1667, 0.3333, 0.1736], ["C", 0.3333, 0.6667, 0.1736], ["C", 0.3333, 0.1667, 0.1736], ["C", 0.5, 0.5, 0.1736], ["C", 0.6667, 0.8333, 0.1736], ["C", 0.5, 1.0, 0.1736], ["C", 0.6667, 0.3333, 0.1736], ["C", 0.8333, 0.6667, 0.1736], ["C", 0.8333, 0.1667, 0.1736], ["Si", 1.0, 0.5, 0.2138], ["Si", 0.1667, 0.8333, 0.2138], ["Si", 0.0, 0.0, 0.2138], ["Si", 0.1667, 0.3333, 0.2138], ["Si", 0.3333, 0.6667, 0.2138], ["Si", 0.3333, 0.1667, 0.2138], ["Si", 0.5, 0.5, 0.2138], ["Si", 0.6667, 0.8333, 0.2138], ["Si", 0.5, 1.0, 0.2138], ["Si", 0.6667, 0.3333, 0.2138], ["Si", 0.8333, 0.6667, 0.2138], ["Si", 0.8333, 0.1667, 0.2138], ["C", 0.1667, 0.6667, 0.2271], ["C", 0.3333, 0.0, 0.2271], ["C", 0.1667, 0.1667, 0.2271], ["C", 0.3333, 0.5, 0.2271], ["C", 0.5, 0.8333, 0.2271], ["C", 0.5, 0.3333, 0.2271], ["C", 0.6667, 0.6667, 0.2271], ["C", 0.8333, 0.0, 0.2271], ["C", 0.6667, 0.1667, 0.2271], ["C", 0.8333, 0.5, 0.2271], ["C", 0.0, 0.8333, 0.2271], ["C", 0.0, 0.3333, 0.2271], ["H", 0.1667, 0.6667, 0.2499], ["H", 0.3333, 0.0, 0.2499], ["H", 0.1667, 0.1667, 0.2499], ["H", 0.3333, 0.5, 0.2499], ["H", 0.5, 0.8333, 0.2499], ["H", 0.5, 0.3333, 0.2499], ["H", 0.6667, 0.6667, 0.2499], ["H", 0.8333, 0.0, 0.2499], ["H", 0.6667, 0.1667, 0.2499], ["H", 0.8333, 0.5, 0.2499], ["H", 0.0, 0.8333, 0.2499], ["H", 0.0, 0.3333, 0.2499], ["O", 0.0794, 0.3462, 0.8385], ["N", 0.508, 0.6524, 0.8416], ["Pr", 0.2979, 0.4443, 0.7224], ["O", 0.8416, 0.1861, 0.9633], ["Pr", 0.3637, 0.2504, 0.7877], ["O", 0.7972, 0.5367, 0.727], ["O", 0.3079, 0.6472, 0.9649], ["O", 0.8743, 0.3024, 0.9038], ["O", 0.3342, 0.2314, 0.733], ["O", 0.6504, 0.5526, 0.9035], ["O", 0.0782, 0.4378, 0.7355], ["O", 0.24, 0.6037, 0.6818], ["Pr", 0.7944, 0.5222, 0.6513], ["N", 0.6533, 0.3222, 0.6219], ["N", 0.6921, 0.8269, 0.9606], ["Pr", 0.5177, 0.6578, 0.7906], ["O", 0.9014, 0.3872, 0.6794], ["Pr", 0.1975, 0.8935, 0.7693], ["O", 0.0158, 0.9157, 0.7425], ["Pr", 0.0552, 0.7606, 0.8331], ["N", 0.4535, 0.0034, 0.6175], ["O", 0.5593, 0.4684, 0.8028], ["Pr", 0.1882, 0.9714, 0.9299], ["O", 0.323, 0.6586, 0.6187], ["O", 0.0359, 0.7941, 0.6738], ["O", 0.1299, 0.1613, 0.9071], ["O", 0.0604, 0.6613, 0.7866], ["O", 0.8565, 0.1687, 0.6192], ["O", 0.9973, 0.5147, 0.619], ["Pr", 0.0462, 0.6087, 0.7097], ["O", 0.0806, 0.6068, 0.8597], ["O", 0.2981, 0.4372, 0.7736], ["O", 0.8855, 0.9471, 0.8411], ["Pr", 0.647, 0.2016, 0.9323], ["Pr", 0.8771, 0.3706, 0.8563], ["Pr", 0.4119, 0.2531, 0.6385], ["O", 0.6483, 0.1446, 0.8451], ["O", 0.4963, 0.8723, 0.6666], ["O", 0.6487, 0.9136, 0.7995], ["Pr", 0.4711, 0.8679, 0.7131], ["Pr", 0.1564, 0.0436, 0.7031], ["O", 0.505, 0.9893, 0.9617], ["Pr", 0.8954, 0.9677, 0.7874], ["Pr", 0.2873, 0.5932, 0.865], ["O", 0.3903, 0.0171, 0.802], ["Pr", 0.5738, 0.2897, 0.7158], ["O", 0.4176, 0.8475, 0.8767], ["O", 0.1295, 0.0348, 0.8005], ["O", 0.6503, 0.1137, 0.7088], ["O", 0.3333, 0.1665, 0.9639], ["Pr", 0.1121, 0.1461, 0.8565], ["O", 0.5039, 0.5162, 0.9647], ["Pr", 0.3715, 0.3452, 0.9294], ["O", 0.0246, 0.9978, 0.966], ["Pr", 0.8325, 0.7707, 0.8798], ["O", 0.3527, 0.0707, 0.6732], ["Pr", 0.7783, 0.7507, 0.7191], ["Pr", 0.9017, 0.9008, 0.6462], ["O", 0.3117, 0.525, 0.9095], ["N", 0.162, 0.997, 0.6051], ["O", 0.8949, 0.1699, 0.7661], ["O", 0.1628, 0.8255, 0.9652], ["Pr", 0.8919, 0.037, 0.9335], ["O", 0.939, 0.8133, 0.9205], ["O", 0.1398, 0.9349, 0.8679], ["Pr", 0.5018, 0.6605, 0.6518], ["O", 0.4403, 0.1721, 0.904], ["O", 0.8414, 0.3624, 0.8046], ["O", 0.7206, 0.8954, 0.8982], ["O", 0.9829, 0.5211, 0.9663], ["O", 0.5205, 0.6825, 0.7238], ["Pr", 0.4911, 0.7723, 0.9334], ["O", 0.6746, 0.84, 0.6189], ["Pr", 0.4009, 0.0556, 0.8605], ["Pr", 0.6538, 0.1082, 0.6473], ["O", 0.1383, 0.2689, 0.6896], ["O", 0.8579, 0.6994, 0.6152], ["O", 0.7269, 0.7069, 0.6684], ["O", 0.7467, 0.7269, 0.7712], ["Pr", 0.5591, 0.4704, 0.8528], ["O", 0.2513, 0.8421, 0.7248], ["O", 0.3567, 0.2485, 0.8421], ["O", 0.1877, 0.3095, 0.6158], ["N", 0.6674, 0.3683, 0.962], ["Pr", 0.2669, 0.8401, 0.6475], ["O", 0.1717, 0.3278, 0.9642], ["O", 0.5519, 0.3978, 0.6747], ["O", 0.5908, 0.2836, 0.7655], ["Pr", 0.6457, 0.1307, 0.7932], ["Pr", 0.7773, 0.5207, 0.7809], ["Pr", 0.0926, 0.4045, 0.6493], ["O", 0.8167, 0.5906, 0.8411], ["Pr", 0.0616, 0.4049, 0.7866], ["O", 0.5015, 0.5022, 0.6174], ["Pr", 0.0799, 0.4382, 0.9356], ["Pr", 0.7612, 0.6185, 0.9484], ["O", 0.8904, 0.9863, 0.6927], ["Pr", 0.9033, 0.2, 0.7151], ["Pr", 0.6416, 0.9141, 0.8523]]}, "structure_after_r2scan": {"lattice_angstrom": [[9.228, 5.328, 0.0], [-9.228, 5.328, 0.0], [0.0, 0.0, 47.117]], "sites_fractional": [["Si", 0.9981, 0.5058, 0.5843], ["Si", 0.1656, 0.8534, 0.5791], ["Si", 0.0205, 0.9998, 0.5787], ["Si", 0.1733, 0.3312, 0.5821], ["Si", 0.331, 0.6665, 0.5844], ["Si", 0.3106, 0.1425, 0.5781], ["Si", 0.4988, 0.5009, 0.5827], ["Si", 0.667, 0.8336, 0.5841], ["Si", 0.4928, 0.0005, 0.583], ["Si", 0.6622, 0.3281, 0.5866], ["Si", 0.8344, 0.6693, 0.5808], ["Si", 0.8415, 0.1681, 0.5849], ["C", 0.1661, 0.6739, 0.5712], ["C", 0.3358, 0.9981, 0.5644], ["C", 0.1659, 0.1709, 0.5648], ["C", 0.3337, 0.5024, 0.5691], ["C", 0.4996, 0.8335, 0.5705], ["C", 0.4916, 0.3248, 0.5716], ["C", 0.6655, 0.6668, 0.5691], ["C", 0.8406, 0.9997, 0.5713], ["C", 0.6699, 0.1658, 0.5711], ["C", 0.8285, 0.4971, 0.5701], ["C", 0.9946, 0.8278, 0.5648], ["C", 0.0046, 0.3379, 0.571], ["Si", 0.1667, 0.6688, 0.5292], ["Si", 0.3343, 0.9995, 0.5262], ["Si", 0.1665, 0.1679, 0.5263], ["Si", 0.3335, 0.5009, 0.5288], ["Si", 0.4999, 0.833, 0.5295], ["Si", 0.4979, 0.3307, 0.5293], ["Si", 0.6659, 0.6668, 0.5287], ["Si", 0.835, 0.9998, 0.5292], ["Si", 0.6678, 0.1669, 0.5298], ["Si", 0.8319, 0.4983, 0.5293], ["Si", 0.9987, 0.8318, 0.5264], ["Si", 0.0005, 0.3344, 0.5295], ["C", 0.1667, 0.5, 0.5149], ["C", 0.3333, 0.8333, 0.5149], ["C", 0.1667, 1.0, 0.5149], ["C", 0.3333, 0.3333, 0.5149], ["C", 0.5, 0.6667, 0.5149], ["C", 0.5, 0.1667, 0.5149], ["C", 0.6667, 0.5, 0.5149], ["C", 0.8333, 0.8333, 0.5149], ["C", 0.6667, 1.0, 0.5149], ["C", 0.8333, 0.3333, 0.5149], ["C", 0.0, 0.6667, 0.5149], ["C", 0.0, 0.1667, 0.5149], ["Si", 0.1667, 0.5, 0.4747], ["Si", 0.3333, 0.8333, 0.4747], ["Si", 0.1667, 1.0, 0.4747], ["Si", 0.3333, 0.3333, 0.4747], ["Si", 0.5, 0.6667, 0.4747], ["Si", 0.5, 0.1667, 0.4747], ["Si", 0.6667, 0.5, 0.4747], ["Si", 0.8333, 0.8333, 0.4747], ["Si", 0.6667, 1.0, 0.4747], ["Si", 0.8333, 0.3333, 0.4747], ["Si", 0.0, 0.6667, 0.4747], ["Si", 0.0, 0.1667, 0.4747], ["C", 0.1667, 0.6667, 0.4614], ["C", 0.3333, 0.0, 0.4614], ["C", 0.1667, 0.1667, 0.4614], ["C", 0.3333, 0.5, 0.4614], ["C", 0.5, 0.8333, 0.4614], ["C", 0.5, 0.3333, 0.4614], ["C", 0.6667, 0.6667, 0.4614], ["C", 0.8333, 0.0, 0.4614], ["C", 0.6667, 0.1667, 0.4614], ["C", 0.8333, 0.5, 0.4614], ["C", 0.0, 0.8333, 0.4614], ["C", 0.0, 0.3333, 0.4614], ["Si", 0.1667, 0.6667, 0.4213], ["Si", 0.3333, 0.0, 0.4213], ["Si", 0.1667, 0.1667, 0.4213], ["Si", 0.3333, 0.5, 0.4213], ["Si", 0.5, 0.8333, 0.4213], ["Si", 0.5, 0.3333, 0.4213], ["Si", 0.6667, 0.6667, 0.4213], ["Si", 0.8333, 0.0, 0.4213], ["Si", 0.6667, 0.1667, 0.4213], ["Si", 0.8333, 0.5, 0.4213], ["Si", 0.0, 0.8333, 0.4213], ["Si", 0.0, 0.3333, 0.4213], ["C", 1.0, 0.5, 0.4081], ["C", 0.1667, 0.8333, 0.4081], ["C", 0.0, 0.0, 0.4081], ["C", 0.1667, 0.3333, 0.4081], ["C", 0.3333, 0.6667, 0.4081], ["C", 0.3333, 0.1667, 0.4081], ["C", 0.5, 0.5, 0.4081], ["C", 0.6667, 0.8333, 0.4081], ["C", 0.5, 1.0, 0.4081], ["C", 0.6667, 0.3333, 0.4081], ["C", 0.8333, 0.6667, 0.4081], ["C", 0.8333, 0.1667, 0.4081], ["Si", 1.0, 0.5, 0.3679], ["Si", 0.1667, 0.8333, 0.3679], ["Si", 0.0, 0.0, 0.3679], ["Si", 0.1667, 0.3333, 0.3679], ["Si", 0.3333, 0.6667, 0.3679], ["Si", 0.3333, 0.1667, 0.3679], ["Si", 0.5, 0.5, 0.3679], ["Si", 0.6667, 0.8333, 0.3679], ["Si", 0.5, 1.0, 0.3679], ["Si", 0.6667, 0.3333, 0.3679], ["Si", 0.8333, 0.6667, 0.3679], ["Si", 0.8333, 0.1667, 0.3679], ["C", 0.1667, 0.6667, 0.3545], ["C", 0.3333, 0.0, 0.3545], ["C", 0.1667, 0.1667, 0.3545], ["C", 0.3333, 0.5, 0.3545], ["C", 0.5, 0.8333, 0.3545], ["C", 0.5, 0.3333, 0.3545], ["C", 0.6667, 0.6667, 0.3545], ["C", 0.8333, 0.0, 0.3545], ["C", 0.6667, 0.1667, 0.3545], ["C", 0.8333, 0.5, 0.3545], ["C", 0.0, 0.8333, 0.3545], ["C", 0.0, 0.3333, 0.3545], ["H", 0.1667, 0.6667, 0.3318], ["H", 0.3333, 0.0, 0.3318], ["H", 0.1667, 0.1667, 0.3318], ["H", 0.3333, 0.5, 0.3318], ["H", 0.5, 0.8333, 0.3318], ["H", 0.5, 0.3333, 0.3318], ["H", 0.6667, 0.6667, 0.3318], ["H", 0.8333, 0.0, 0.3318], ["H", 0.6667, 0.1667, 0.3318], ["H", 0.8333, 0.5, 0.3318], ["H", 0.0, 0.8333, 0.3318], ["H", 0.0, 0.3333, 0.3318], ["Si", 0.9999, 0.5065, 0.0002], ["Si", 0.1706, 0.8313, 0.9991], ["Si", 0.0054, 0.0026, 0.9998], ["Si", 0.1683, 0.3314, 0.9991], ["Si", 0.3285, 0.6627, 0.9992], ["Si", 0.3331, 0.1656, 0.9984], ["Si", 0.4947, 0.4979, 0.9999], ["Si", 0.6735, 0.835, 0.9965], ["Si", 0.5017, 0.9969, 0.9967], ["Si", 0.663, 0.3383, 0.9976], ["Si", 0.837, 0.6685, 0.0111], ["Si", 0.8357, 0.1718, 0.9979], ["C", 0.1671, 0.6673, 0.014], ["C", 0.3365, 0.0002, 0.0119], ["C", 0.1689, 0.167, 0.0134], ["C", 0.3316, 0.4991, 0.0134], ["C", 0.5021, 0.8313, 0.0112], ["C", 0.4972, 0.3331, 0.0129], ["C", 0.6668, 0.6662, 0.013], ["C", 0.8363, 0.0032, 0.0117], ["C", 0.6665, 0.1686, 0.0109], ["C", 0.8316, 0.4986, 0.0146], ["C", 0.0046, 0.8359, 0.0138], ["C", 0.0018, 0.3366, 0.012], ["Si", 0.1676, 0.6669, 0.0534], ["Si", 0.3349, 0.0, 0.0524], ["Si", 0.1673, 0.1674, 0.0531], ["Si", 0.3323, 0.499, 0.0531], ["Si", 0.5006, 0.8336, 0.0521], ["Si", 0.4986, 0.3322, 0.0528], ["Si", 0.6652, 0.6664, 0.0541], ["Si", 0.8335, 0.0013, 0.0524], ["Si", 0.6657, 0.1665, 0.052], ["Si", 0.8325, 0.4981, 0.0546], ["Si", 0.0022, 0.835, 0.0545], ["Si", 0.0008, 0.3338, 0.0526], ["C", 0.1667, 0.5, 0.0667], ["C", 0.3333, 0.8333, 0.0667], ["C", 0.1667, 1.0, 0.0667], ["C", 0.3333, 0.3333, 0.0667], ["C", 0.5, 0.6667, 0.0667], ["C", 0.5, 0.1667, 0.0667], ["C", 0.6667, 0.5, 0.0667], ["C", 0.8333, 0.8333, 0.0667], ["C", 0.6667, 1.0, 0.0667], ["C", 0.8333, 0.3333, 0.0667], ["C", 0.0, 0.6667, 0.0667], ["C", 0.0, 0.1667, 0.0667], ["Si", 0.1667, 0.5, 0.1069], ["Si", 0.3333, 0.8333, 0.1069], ["Si", 0.1667, 1.0, 0.1069], ["Si", 0.3333, 0.3333, 0.1069], ["Si", 0.5, 0.6667, 0.1069], ["Si", 0.5, 0.1667, 0.1069], ["Si", 0.6667, 0.5, 0.1069], ["Si", 0.8333, 0.8333, 0.1069], ["Si", 0.6667, 1.0, 0.1069], ["Si", 0.8333, 0.3333, 0.1069], ["Si", 0.0, 0.6667, 0.1069], ["Si", 0.0, 0.1667, 0.1069], ["C", 0.1667, 0.6667, 0.1203], ["C", 0.3333, 0.0, 0.1203], ["C", 0.1667, 0.1667, 0.1203], ["C", 0.3333, 0.5, 0.1203], ["C", 0.5, 0.8333, 0.1203], ["C", 0.5, 0.3333, 0.1203], ["C", 0.6667, 0.6667, 0.1203], ["C", 0.8333, 0.0, 0.1203], ["C", 0.6667, 0.1667, 0.1203], ["C", 0.8333, 0.5, 0.1203], ["C", 0.0, 0.8333, 0.1203], ["C", 0.0, 0.3333, 0.1203], ["Si", 0.1667, 0.6667, 0.1603], ["Si", 0.3333, 0.0, 0.1603], ["Si", 0.1667, 0.1667, 0.1603], ["Si", 0.3333, 0.5, 0.1603], ["Si", 0.5, 0.8333, 0.1603], ["Si", 0.5, 0.3333, 0.1603], ["Si", 0.6667, 0.6667, 0.1603], ["Si", 0.8333, 0.0, 0.1603], ["Si", 0.6667, 0.1667, 0.1603], ["Si", 0.8333, 0.5, 0.1603], ["Si", 0.0, 0.8333, 0.1603], ["Si", 0.0, 0.3333, 0.1603], ["C", 1.0, 0.5, 0.1736], ["C", 0.1667, 0.8333, 0.1736], ["C", 0.0, 0.0, 0.1736], ["C", 0.1667, 0.3333, 0.1736], ["C", 0.3333, 0.6667, 0.1736], ["C", 0.3333, 0.1667, 0.1736], ["C", 0.5, 0.5, 0.1736], ["C", 0.6667, 0.8333, 0.1736], ["C", 0.5, 1.0, 0.1736], ["C", 0.6667, 0.3333, 0.1736], ["C", 0.8333, 0.6667, 0.1736], ["C", 0.8333, 0.1667, 0.1736], ["Si", 1.0, 0.5, 0.2138], ["Si", 0.1667, 0.8333, 0.2138], ["Si", 0.0, 0.0, 0.2138], ["Si", 0.1667, 0.3333, 0.2138], ["Si", 0.3333, 0.6667, 0.2138], ["Si", 0.3333, 0.1667, 0.2138], ["Si", 0.5, 0.5, 0.2138], ["Si", 0.6667, 0.8333, 0.2138], ["Si", 0.5, 1.0, 0.2138], ["Si", 0.6667, 0.3333, 0.2138], ["Si", 0.8333, 0.6667, 0.2138], ["Si", 0.8333, 0.1667, 0.2138], ["C", 0.1667, 0.6667, 0.2271], ["C", 0.3333, 0.0, 0.2271], ["C", 0.1667, 0.1667, 0.2271], ["C", 0.3333, 0.5, 0.2271], ["C", 0.5, 0.8333, 0.2271], ["C", 0.5, 0.3333, 0.2271], ["C", 0.6667, 0.6667, 0.2271], ["C", 0.8333, 0.0, 0.2271], ["C", 0.6667, 0.1667, 0.2271], ["C", 0.8333, 0.5, 0.2271], ["C", 0.0, 0.8333, 0.2271], ["C", 0.0, 0.3333, 0.2271], ["H", 0.1667, 0.6667, 0.2499], ["H", 0.3333, 0.0, 0.2499], ["H", 0.1667, 0.1667, 0.2499], ["H", 0.3333, 0.5, 0.2499], ["H", 0.5, 0.8333, 0.2499], ["H", 0.5, 0.3333, 0.2499], ["H", 0.6667, 0.6667, 0.2499], ["H", 0.8333, 0.0, 0.2499], ["H", 0.6667, 0.1667, 0.2499], ["H", 0.8333, 0.5, 0.2499], ["H", 0.0, 0.8333, 0.2499], ["H", 0.0, 0.3333, 0.2499], ["O", 0.0218, 0.2659, 0.8318], ["N", 0.5096, 0.6493, 0.8413], ["Pr", 0.303, 0.4448, 0.7201], ["O", 0.843, 0.1827, 0.9627], ["Pr", 0.3712, 0.2491, 0.7857], ["O", 0.8015, 0.5409, 0.7213], ["O", 0.3089, 0.6474, 0.9649], ["O", 0.8763, 0.3056, 0.9035], ["O", 0.3241, 0.2244, 0.7328], ["O", 0.6193, 0.543, 0.9054], ["O", 0.0792, 0.4369, 0.7349], ["O", 0.2475, 0.5967, 0.6811], ["Pr", 0.8098, 0.5299, 0.6502], ["N", 0.6518, 0.3265, 0.6236], ["N", 0.6912, 0.8229, 0.9607], ["Pr", 0.525, 0.6516, 0.7898], ["O", 0.9099, 0.3942, 0.6777], ["Pr", 0.1896, 0.8964, 0.7671], ["O", 0.013, 0.9234, 0.7405], ["Pr", 0.0258, 0.7333, 0.8316], ["N", 0.4523, 0.0076, 0.6176], ["O", 0.5729, 0.4652, 0.802], ["Pr", 0.1838, 0.9737, 0.9303], ["O", 0.3178, 0.6537, 0.6195], ["O", 0.0482, 0.8035, 0.6727], ["O", 0.1246, 0.1491, 0.9057], ["O", 0.0403, 0.6701, 0.7834], ["O", 0.8569, 0.167, 0.6201], ["O", 0.9969, 0.5174, 0.6193], ["Pr", 0.0553, 0.6096, 0.7086], ["O", 0.0959, 0.5763, 0.8448], ["O", 0.3053, 0.443, 0.7729], ["O", 0.8774, 0.9023, 0.8394], ["Pr", 0.6508, 0.203, 0.9328], ["Pr", 0.8753, 0.3536, 0.8537], ["Pr", 0.4068, 0.2634, 0.6383], ["O", 0.644, 0.1336, 0.8421], ["O", 0.4966, 0.8711, 0.6665], ["O", 0.6487, 0.9115, 0.7979], ["Pr", 0.4811, 0.8774, 0.7129], ["Pr", 0.1495, 0.0486, 0.7007], ["O", 0.5097, 0.9894, 0.9614], ["Pr", 0.8949, 0.9653, 0.7848], ["Pr", 0.3045, 0.6159, 0.8661], ["O", 0.3973, 0.0327, 0.7945], ["Pr", 0.5503, 0.2811, 0.7111], ["O", 0.4312, 0.8534, 0.8778], ["O", 0.1285, 0.039, 0.7999], ["O", 0.6536, 0.1229, 0.7045], ["O", 0.3308, 0.1661, 0.9636], ["Pr", 0.1052, 0.1178, 0.8528], ["O", 0.4979, 0.5119, 0.9652], ["Pr", 0.3724, 0.3466, 0.9292], ["O", 0.0232, 0.997, 0.9658], ["Pr", 0.8125, 0.7501, 0.8815], ["O", 0.3731, 0.0922, 0.6753], ["Pr", 0.779, 0.7525, 0.7165], ["Pr", 0.8961, 0.9002, 0.6441], ["O", 0.3042, 0.5269, 0.91], ["N", 0.1625, 0.9986, 0.6053], ["O", 0.8877, 0.164, 0.7636], ["O", 0.1671, 0.8271, 0.9652], ["Pr", 0.8904, 0.0328, 0.9326], ["O", 0.9349, 0.8077, 0.9208], ["O", 0.1494, 0.9134, 0.8649], ["Pr", 0.502, 0.653, 0.6533], ["O", 0.4365, 0.1635, 0.9048], ["O", 0.8372, 0.3673, 0.8017], ["O", 0.7199, 0.8968, 0.8972], ["O", 0.9837, 0.5207, 0.9664], ["O", 0.526, 0.689, 0.7224], ["Pr", 0.4903, 0.7732, 0.9335], ["O", 0.6729, 0.8374, 0.6193], ["Pr", 0.4032, 0.0532, 0.8612], ["Pr", 0.6527, 0.1098, 0.6476], ["O", 0.1319, 0.2656, 0.6882], ["O", 0.8625, 0.7009, 0.6149], ["O", 0.7329, 0.7001, 0.6674], ["O", 0.7499, 0.7237, 0.7691], ["Pr", 0.5542, 0.4598, 0.8513], ["O", 0.2563, 0.8358, 0.7245], ["O", 0.3554, 0.2383, 0.8413], ["O", 0.1924, 0.3062, 0.616], ["N", 0.6679, 0.3699, 0.9622], ["Pr", 0.2761, 0.8424, 0.6477], ["O", 0.1717, 0.3252, 0.9641], ["O", 0.4893, 0.4164, 0.678], ["O", 0.5917, 0.2808, 0.7598], ["Pr", 0.6494, 0.1325, 0.7906], ["Pr", 0.7765, 0.5129, 0.7732], ["Pr", 0.0997, 0.4091, 0.6481], ["O", 0.8124, 0.5572, 0.8519], ["Pr", 0.0565, 0.3896, 0.7861], ["O", 0.5012, 0.5045, 0.6174], ["Pr", 0.0781, 0.4327, 0.9362], ["Pr", 0.7461, 0.617, 0.9486], ["O", 0.8861, 0.9872, 0.6907], ["Pr", 0.9047, 0.2077, 0.7127], ["Pr", 0.6521, 0.914, 0.8498]]}, "definitions": "The barrier for holes is the channel's valence edge less the insulator's, and that for electrons is the insulator's conduction edge less the channel's. By our own rule, the glass's valence edge passes over one filled level for every 20 anions, which in oxides usually puts it 0.2 to 0.7 eV under the highest, and with nitrogen can put it further. Its conduction edge passes over up to as many empty levels that are spread over fewer than ten atoms.", "run_times": ["r²SCAN and HSE06 on the channel's crystal in our DFT code (8 atoms): 8 s on 16 vCPUs (Intel Xeon).", "melt, quench and vibrations of the glass with PET-MAD, 6 runs (92 atoms): 1,546 to 1,641 s each on 4 vCPUs (AMD EPYC).", "r²SCAN relaxation of the glass in our DFT code, 6 runs (92 atoms): 495 to 976 s each on 16 vCPUs (Intel Xeon).", "levels of the glass in our DFT code, once with HSE06 and twice with dielectric-dependent PBE0, 6 runs (92 atoms): 332 to 508 s each on 16 vCPUs (AMD EPYC, Intel Xeon).", "melt and quench of the insulator on the channel with PET-MAD, 10 runs (267 atoms): 867 to 1,894 s each on 16 vCPUs (AMD EPYC, Intel Xeon).", "r²SCAN relaxation of the stack in our DFT code, 10 runs (363 atoms): 298 to 658 s each on 16 vCPUs (AMD EPYC, Intel Xeon)."]}